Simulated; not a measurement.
{"formula": "CuC10N2H6I4Br2", "space_group": "P-1", "property": "magnetic ground state among collinear orders", "method": {"name": "r²SCAN+rVV10", "program": "dft", "known_error": "On insulators without a U in our tests, it told rightly whether a magnet has a net moment or is an antiferromagnet in 124 of 135, missed measured ordered moments by 0.4 μB on average, and gave an order to 9 of 22 that really have none. Its competing phases and elements may have used any of our builds. Put on one zero, their energies agreed within 0.13 meV per atom in nine of ten, but about one magnetic run in fifty ended in another state."}, "notes": ["The moments are spins alone, and a site's is that within a sphere whose radius is about 0.4 of its atom's shortest bond.", "The values with spin–orbit coupling rest on a further run, with no atom moved and the spins started along c. All the others leave it out.", "Without a U, the gap in r²SCAN+rVV10 of a compound with moments on an open d shell can be several times too narrow."], "caution": "Some of these results are doubtful; see the notes after them.", "values": {"magnetic_order": "ferromagnetic", "kind_of_order_is_decided_in_this_method": false, "net_moment_μB_per_formula_unit": 1.0, "magnetisation_T": 0.027, "site_moments_μB": {"Cu": 0.53, "N": 0.05, "Br": 0.1}, "with_spin_orbit": {"sizes_of_spin_moments_μB": {"Cu": 0.53}, "net_spin_moment_μB_per_formula_unit": 0.99}, "without_it_on_the_same_k_points": {"sizes_of_spin_moments_μB": {"Cu": 0.53}, "net_spin_moment_μB_per_formula_unit": 1.0}}, "structure": {"cell": {"a": 6.602, "b": 8.471, "c": 8.576, "alpha": 71.57, "beta": 75.02, "gamma": 90.41}, "sites": [["Cu", "1a", 0, 0, 0], ["C", "2i", 0.0614, 0.3953, 0.1838], ["C", "2i", 0.097, 0.2772, 0.1014], ["C", "2i", 0.138, 0.6076, 0.7101], ["C", "2i", 0.2495, 0.8381, 0.7826], ["C", "2i", 0.2953, 0.7267, 0.693], ["N", "2i", 0.0556, 0.8358, 0.8827], ["H", "2i", 0.1678, 0.5173, 0.6433], ["H", "2i", 0.1863, 0.4877, 0.1668], ["H", "2i", 0.3669, 0.932, 0.7752], ["I", "2i", 0.3962, 0.2621, 0.9489], ["I", "2i", 0.3995, 0.2551, 0.4643], ["Br", "2i", 0.1007, 0.8108, 0.248]], "relaxed_in": "r²SCAN+rVV10", "starting_structure": "a measured one from the Crystallography Open Database"}, "ground_state": {"method": "r²SCAN+rVV10", "program": "dft", "energy_above_hull_meV_per_atom": 308}, "notes_on_the_results": {"notes": ["The lowest orders that were compared lie within 1 meV per magnetic atom of each other, so in this method the crystal would order only below about 10 K, if at all, unless other pairs of spins couple more strongly.", "The magnetic order is undecided, since the lowest states are too close to rank with confidence. One of them has opposed spins and no net moment, and the values are for another.", "No state is clearly lower than this one, of those found from nine collinear starts. With the full k-points, and relaxed only where that promised a gain, the best other state, in which the share of Cu–Cu pairs that are opposed is all at 6.60 Å, all at 8.47 Å and none at 8.58 Å, lies 0.1 meV per Cu lower. That is so slight that parallel spins are shown by convention. The gap depends on the order: in r²SCAN+rVV10 and on the same k-points, another state, with opposed spins and no net moment, has a gap that is 0.05 eV wider."]}}